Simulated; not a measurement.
{"formula": "TaRhP", "space_group": "Pnma", "property": "optical response and colour of a metal", "method": {"name": "r²SCAN", "program": "dft", "known_error": "In our tests on 21 metals, its reflectance near 633 nm missed the measured one by 4 percentage points in the median, but by 19 to 28 in copper, TiN and AuAl₂, and in an earlier test by 38 in VN."}, "notes": ["The spectrum is that of independent particles, without local fields or spin–orbit coupling. The free electrons' damping isn't calculated, but taken as 0.1 eV. The transitions between bands are smeared by 0.1 eV, and their lifetimes, which would smooth peaks and dips, are left out.", "A reflectance is a flat surface's at normal incidence, and the colour is that of its mirror reflection in daylight. They and ε are means over polarisations. The film is free-standing and has that mean ε, and the sunlight is AM1.5G. The sphere is far smaller than the wavelength, and a value for a range is a mean over photon energy.", "The lowest plasmon is taken as the first energy at which ε₁ rises through zero with an ε₂ under 2, or under 5 if that zero is sharp. The strongest peak of energy loss can lie far higher. Over 8 eV ε₁ often grazes zero, so the plasmon can be many eV wide, and another zero could have counted. Its energy hasn't been tested against measurement."], "values": {"unscreened_plasma_energy_of_free_electrons_eV": 3.2, "least_unscreened_plasma_energy_over_polarisations_eV": 3.07, "polarisation_of_plasmon_and_onset": "none, as they are those of the mean ε", "lowest_plasmon_eV": 21.73, "interband_onset_eV": null, "reflectance_percent": {"450 nm": 49, "550 nm": 50, "633 nm": 53, "650 nm": 53}, "permittivity_at_633_nm": {"ε1": 11, "ε2": 23}, "interband_ε2": {"0.5 eV": 46, "0.75 eV": 26, "1 eV": 22, "1.25 eV": 22, "1.5 eV": 20, "2 eV": 23, "3 eV": 18, "5 eV": 10}, "colour_CIELAB": {"L*": 77, "a*": 1, "b*": 2, "C*": 3}, "sunlight_absorbed_by_an_opaque_piece_percent": 48, "daylight_through_a_10_nm_film_percent": 20, "width_of_hyperbolic_range_eV": 0.0, "absorption_of_a_small_sphere_in_water_um2_per_um3": {"400 to 700 nm": 11, "700 to 1350 nm": 4.4}, "mean_interband_ε2_from_800_to_2500_nm": 25}, "structure": {"cell": {"a": 6.318, "b": 3.73, "c": 7.161}, "sites": [["Ta", "4c", 0.0302, 0.25, 0.1655], ["Rh", "4c", 0.1496, 0.25, 0.5629], ["P", "4c", 0.265, 0.25, 0.8729]], "relaxed_in": "r²SCAN", "starting_structure": "a calculated one from the Materials Project"}, "ground_state": {"method": "r²SCAN", "program": "dft", "energy_above_hull_meV_per_atom": 32, "magnetic_order": "none"}, "notes_on_the_results": {"notes": ["The DFT code found the electrons' ground state again for the spectrum, with its own PAW datasets, at the structure that an earlier build had relaxed. The spectrum's ε₁ includes, at each photon energy, the part from the empty bands above those that are summed, and from the atoms' cores where their datasets allow that.", "The free electrons' plasma energy is 3.20 eV (3.1 along a, 3.2 along b and 3.3 along c). The mean ε₁ first rises through zero at 0.80 eV, but with an ε₂ of 26 that is too damped to count as a plasmon. The lowest zero that is sharp, or has little loss, is the plasmon at 21.73 eV.", "The mean ε₂ of the transitions between bands is already over 1 at 0.3 eV, the lowest energy that is looked at, so no onset is given. A clear window, in which it stays under 1 just above the plasmon, is looked for only where the plasmon lies under 5 eV.", "At 633 nm, depending on the polarisation, it reflects 50% along a, 55% along b and 53% along c, a contrast of 5 points.", "The absorption of a small sphere of it in water has no strong, clear peak between 0.5 and 5 eV, but rises to 45 μm² per μm³ by 5 eV. The sphere's plasmon needs ε₁ near −3.5 and a small ε₂.", "From 3.68 eV to 5.54 eV, ε₁ is negative for one polarisation and positive for another, and that is the widest of several such stretches. But to count as hyperbolic it has to be larger in size than ε₂ in both, and no such range is 0.05 eV wide. Within that stretch it comes nearest at 4.36 eV, where ε is 0.89 + 14i along a, 3.1 + 11i along b and −4.5 + 14i along c."]}, "run_times": {"this_property": ["r²SCAN single point with independent-particle optics (12 atoms, 360 k-points, 95 empty bands, k·p interpolation between 180 of the k-points): 4.9 min on 16 vCPUs (Intel Xeon)."]}}